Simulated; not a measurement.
{"formula": "PdCu4", "space_group": "P4_2/m", "property": "vacancy", "of": {"defect": "Pd vacancy", "charge": 0}, "method": {"name": "r²SCAN supercell, relaxed in a fixed cell", "program": "dft", "known_error": "In 25 pure metals the vacancy's energy was 0.3 eV from the measured one on average and up to 1.1 eV off; no alloy or metallic compound was checked, and of magnetic compounds only two oxides, whose O vacancies were 0.3 and 0.9 eV too high."}, "notes": ["It is in a supercell of 80 atoms that repeats every 10.9 Å.", "In the compound the chemical potential of Pd is at most its element's, and wherever it is lower, the vacancy costs less by as much."], "values": {"formation_energy_with_its_atom_put_in_its_element_eV": 1.62, "the_same_with_no_atom_moved_eV": 1.79, "element_as": "fcc Pd (space group Fm-3m, ferromagnetic in r²SCAN, unlike the real metal; the moments lower that metal by about 10 meV per Pd atom)", "change_of_net_moment_muB": 0.0}, "structure": {"cell": {"a": 5.828, "c": 7.194}, "sites": [["Pd", "4j", 0.2084, 0.3975, 0], ["Cu", "2a", 0, 0, 0], ["Cu", "2f", 0.5, 0.5, 0.25], ["Cu", "4j", 0.3953, 0.809, 0], ["Cu", "8k", 0.0966, 0.7029, 0.2507]], "relaxed_in": "r²SCAN", "starting_structure": "a calculated one from the Materials Project"}, "ground_state": {"method": "r²SCAN", "program": "dft", "energy_above_hull_meV_per_atom": 14, "magnetic_order": "none"}, "notes_on_the_results": {"notes": ["Relaxing moves the nearest atoms: 11 Cu by 0.03 to 0.15 Å inwards; 1 Pd by 0.09 Å inwards.", "A learned potential (PET-OMat) gave DFT its first guess, and found no other low minimum by pushing the atoms around this vacancy."]}, "run_times": {"this_property": ["The learned potential PET-OMat, relaxations of a supercell with a vacancy (79 atoms, 1 defect position): 35 s on 16 vCPUs (AMD EPYC).", "r²SCAN relaxation in a fixed cell, 2 runs (16 k-points): 84 s (79 atoms, 3 steps) and 2.0 min (80 atoms, 4 steps) on 16 vCPUs (Intel Xeon).", "r²SCAN single point, 5 runs: from 17 s (20 atoms, 64 k-points) to 5.3 min (79 atoms, 16 k-points, spin-polarised) on 4 vCPUs, summing to 16 min.", "r²SCAN single point (79 atoms, 144 k-points): 6.2 min on 16 vCPUs (Intel Xeon).", "Together these used 3.8 vCPU-hours.", "Its runs, timed or not, include those on the perfect crystal, but not any shared ones behind its element's energy."]}}